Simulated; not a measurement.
{"formula": "K2GeP2", "space_group": "Ibam", "property": "refractive index and optical absorption", "method": {"name": "r²SCAN+rVV10 by independent particles, moved to HSE06's gap, without excitons, local fields, phonons or spin–orbit coupling", "program": "dft", "known_error": "In our tests on 54 crystals with direct gaps over 1.2 eV, it missed the refractive index measured below the gap by 3% on average, while Abbe numbers were about a quarter too high, and absorption near the edge was often only half the measured."}, "notes": ["The onsets share the error of HSE06's gap. In our tests on 150 semiconductors to which it gave 1 to 4 eV, HSE06 missed the measured gap by 0.3 eV on average, and was up to about 1 eV too narrow in ionic ones.", "Coordinates of k are in the reciprocal axes of the conventional cell.", "The remaining notes are on the crystal's structure and ground state.", "The gap in r²SCAN+rVV10 is typically 20 to 30% too narrow, by our tests."], "values": {"refractive_index_at_long_wavelengths": 2.39, "electronic_permittivity": 5.73, "refractive_index_at_589_nm": 2.65, "refractive_index_at_589_nm_by_polarisation": {"along a": 2.43, "along b": 2.55, "along c": 2.93}, "birefringence_at_long_wavelengths": 0.36, "birefringence_at_589_nm": 0.5, "abbe_number": null, "onset_of_direct_absorption_at_1_per_μm_eV": 2.29, "onset_above_band_gap_eV": 0.38, "onset_of_direct_absorption_at_10_per_μm_eV": 2.81, "direct_absorption_at_589_nm_per_μm": 0, "efficiency_of_an_ideal_solar_cell_0.5_μm_thick_by_direct_absorption_percent": 14.2}, "structure": {"cell": {"a": 6.823, "b": 12.969, "c": 6.295}, "sites": [["K", "8j", 0.1623, 0.3549, 0], ["Ge", "4a", 0, 0, 0.25], ["P", "8j", 0.1713, 0.1, 0]], "relaxed_in": "r²SCAN+rVV10", "starting_structure": "a calculated one, made by putting other elements into a structure from the Materials Project or the Crystallography Open Database and relaxing it with the learned potential PET-OMat"}, "ground_state": {"method": "r²SCAN+rVV10", "program": "dft", "energy_above_hull_meV_per_atom": 0, "magnetic_order": "none"}, "notes_on_the_results": {"notes": ["Every transition is moved up by 0.62 eV, which makes the least direct gap 2.16 eV, as in HSE06. The band gap in HSE06 is 1.91 eV, and without phonons nothing is absorbed between the two.", "The transition across r²SCAN+rVV10's least direct gap, at the zone-boundary point k = (0, 1, 0), is weak: its Kane energy 2|p|²/m is 0.18 eV, as a mean over polarisations (0.00 along a, 0.00 along b and 0.55 along c). The first transition at that point whose mean Kane energy is 1 eV or more lies 1.82 eV higher.", "Some polarisation reaches 1 per μm at 2.18 eV, and at 2.50 eV all of them do, a spread of 0.32 eV. By axis, it is first reached at 2.50 eV along a, 2.33 eV along b and 2.18 eV along c.", "Up to 9 eV, the mean ε₂, smoothed by 0.1 eV, has peaks of 1.7 at 2.8 eV, 11 at 5.0 eV and 5.5 at 7.6 eV.", "The mean index rises by 0.2507 from 656 to 486 nm, for an Abbe number of 6.6, which doesn't count, since the crystal absorbs at or near those wavelengths.", "Sunlight (AM1.5G) offers 16.8 mA/cm² above the band gap of 1.91 eV, of which a film 500 nm thick on a mirror, with no reflection at its front, absorbs 9.7 by direct transitions. With only the radiative loss of a perfect absorber with that gap, a film's efficiency would be 14.2%."]}, "run_times": {"this_property": ["HSE06 single point with band energies (10 atoms, 75 k-points, bands at 6 k-points): 20 s on 16 vCPUs (AMD EPYC).", "r²SCAN+rVV10 single point with independent-particle optics (10 atoms, 72 k-points, 36-point k-mesh for the optics, 92 bands, k·p interpolation between the k-points): 45 s on 4 vCPUs (Intel Xeon).", "r²SCAN+rVV10 single point with independent-particle optics (10 atoms, 72 k-points, 1 k-point for the optics, 19 empty bands): 32 s on 4 vCPUs (Intel Xeon).", "Together these used 10 vCPU-minutes."]}}